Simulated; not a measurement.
{"series": "Guests making the same hops into vacancies of amorphous TiSi, in which only the guest changes", "guest": "Nb", "host": "amorphous TiSi", "what": "One Nb atom on a site of Ti, hopping into a vacancy of that site's element beside it. A real glass needn't diffuse by vacancies, which can close up, above all when it's warm.", "method": "Plane-wave PAW DFT in our DFT code, in neutral cells at the host's own lattice, with a Gaussian smearing of 0.1 eV and no vibrational terms. r²SCAN relaxed the atoms to about 0.025 eV/Å, and ran climbing-image elastic bands to 0.06, at the one k-point (¼, ¼, ¼) and without the program's default test that a top has only one unstable direction. Its energies are single points with a search for lower electronic states, on a shifted 2×2×2 mesh, with a smooth cutoff centred on 510 eV, and are extrapolated to no smearing. PBEsol and RPBE have the same structures, scaled to the host's volume in that functional, with no relaxation or search of their own, so a very low barrier can come out negative. They start from r²SCAN's state, or for a foreign guest from V to Ni afresh, with a moment on it.", "search": "The learned potential PET-MAD-S 1.6 tried 24 random vacancies, each with up to three of its nearest like atoms. 23 stayed open at both ends of a hop with a barrier, and each took its easiest such hop. r²SCAN ran 12 of them for the host's own atom, and these are among those that it confirmed. So they aren't a fair sample of all its sites, and probably favour that atom over a guest. A guest starts from that atom's band. The potential also relaxed three bowed paths for it, and r²SCAN ran the lowest that went another way, if that was about as low. Other neighbours' hops, and the vacancy's way back round the guest, weren't tried.", "definitions": "The substitution energy is that of exchanging a host atom for the guest, with both elements as reservoirs. It and the binding count from any lower state to which the host relaxed once its atom was put back (host_settled_by_eV). A vacancy's formation energy is against its own element too. The binding is positive where the guest makes the vacancy cheaper to form. The barrier is the path's top over its start. The activation over the host's own atom is the guest's barrier, less that atom's on the same hop and less the binding. An element's reference is its crystal, relaxed in each functional: body-centred cubic Nb; hexagonal close-packed Ti. A rate is (kT/h) exp(−barrier/kT), with that prefactor assumed, for a guest that is already at the start. It ignores the hop back, and so is no rate of diffusion. Neighbours lie within 0.45 Å of the sum of the two covalent radii. Charges and volumes are Bader's, and are null where the program warned of unstable basins at or beside the guest, and for Be, whose charges proved erratic. Moments are Hirshfeld's, and in a host that is otherwise no magnet a small one on the cell alone may be an artefact. atoms_near lists those within 3.6 Å of the guest, by their x, y and z from it in Å. band is at the one k-point, and gives each image's distance of the guest from its start in Å, and its energy in eV. Of the other bands, an unfinished one was usually stopped as too high, so its top is no saddle, and one to no well ends under 0.05 eV below its top. band's_warnings are the program's own codes. estimated_change_at_a_relaxed_volume_eV comes from the pressures and the bulk modulus, and isn't included in any value.", "lab_check": "This sort of host hasn't been checked. In metallic glasses, changes between guests in the main method's mean activation over the host's own atom missed those in measured activation energies of diffusion by 105% of their size.", "known_errors": "Sites differ, and one guest's barriers in one host scatter by a median 60% of their mean. A missed path leaves a barrier too high. Twice as many bowed paths from another seed moved 48 barriers by a mean of 0.000 eV (0.0% of their mean size). Going from the one k-point to the mesh moved 1309 barriers of voids and vacancies by a mean of 0.05 eV (5% of their mean size), and a 3×3×3 mesh then moved 16 voids' barriers by a mean of 0.02 eV (1% of their mean size). VASP's r²SCAN, on the same structures, differed from 23 barriers by a mean of 0.005 eV (0.5% of their mean size). The test of a top's order left 13 voids' barriers unchanged, 12 of them in metallic glasses. Three more, in trial cells of nitrides, gave no comparison, as the repeat found a lower start. No larger cell was tried.", "the_host": {"cells": "3 periodic cells with no surface, chosen from four or five for a low energy and no strong Bragg peak, though so small a cell can be partly ordered or demixed. Learned potentials quenched them from the melt (NEP89, under 1 GPa, at about 2, 10 and 30 K/ps). The learned PET-MAD-S 1.6 annealed each briefly and kept whichever of 450 or more local disturbances, swaps of unlike atoms among them, lowered it, and r²SCAN relaxed it to about zero stress. Such a glass can still settle further, and a deposited film can be more porous, less pure or crystalline.", "atoms_in_a_cell": {"Si": 54, "Ti": 54}, "in_r²SCAN_without_spin": {"density_g_cm3": 4.21, "one_cell's_rough_bulk_modulus_GPa": 140, "states_at_the_Fermi_level_per_eV_and_atom": 0.58, "mean_Bader_charges_e": {"Si": -1.16, "Ti": 1.16}}}, "over_the_hops": {"on_Ti_sites": {"substitution_energy_eV": {"count": 4, "mean": {"r²SCAN": 0.29, "PBEsol": 0.31, "RPBE": 0.27}, "r²SCAN's_range": [0.18, 0.4], "r²SCAN's_standard_error": 0.04, "methods'_agreement_beyond_0.05_eV": {"on_each_member's_sign": {"agree": 4, "disagree": 0}, "on_each_pair's_order": {"agree": 5, "disagree": 0, "too_close_to_tell": 1}}}, "binding_to_the_vacancy_eV": {"count": 4, "mean": {"r²SCAN": 0.05, "PBEsol": 0.03, "RPBE": 0.03}, "r²SCAN's_range": [0.0, 0.09], "r²SCAN's_standard_error": 0.02, "methods'_agreement_beyond_0.05_eV": {"on_each_member's_sign": {"agree": 1, "disagree": 0, "too_close_to_tell": 3}, "on_each_pair's_order": {"agree": 2, "disagree": 0, "too_close_to_tell": 4}}}, "barrier_eV": {"count": 4, "mean": {"r²SCAN": 1.17, "PBEsol": 1.14, "RPBE": 1.07}, "r²SCAN's_range": [0.75, 1.46], "r²SCAN's_standard_error": 0.15, "methods'_agreement_beyond_0.05_eV": {"on_each_member's_sign": {"agree": 4, "disagree": 0}, "on_each_pair's_order": {"agree": 4, "disagree": 0, "too_close_to_tell": 2}}}, "activation_over_the_host's_own_atom_eV": {"count": 4, "mean": {"r²SCAN": 0.21, "PBEsol": 0.22, "RPBE": 0.21}, "r²SCAN's_range": [0.06, 0.41], "r²SCAN's_standard_error": 0.08, "methods'_agreement_beyond_0.05_eV": {"on_each_member's_sign": {"agree": 3, "disagree": 0, "too_close_to_tell": 1}, "on_each_pair's_order": {"agree": 6, "disagree": 0}}}}}, "hops": [{"hop": 1, "cell": 1, "between_sites_of": "Ti", "barrier_eV": {"r²SCAN": 1.23, "PBEsol": 1.24, "RPBE": 1.1}, "end_over_start_eV": {"r²SCAN": -0.57, "PBEsol": -0.51, "RPBE": -0.54}, "substitution_energy_eV": {"r²SCAN": 0.18, "PBEsol": 0.2, "RPBE": 0.17}, "binding_to_the_vacancy_eV": {"r²SCAN": 0.03, "PBEsol": 0.01, "RPBE": 0.01}, "activation_over_the_host's_own_atom_eV": {"r²SCAN": 0.41, "PBEsol": 0.4, "RPBE": 0.39}, "barrier_of_the_host's_own_atom_eV": {"r²SCAN": 0.79, "PBEsol": 0.83, "RPBE": 0.7}, "vacancy's_formation_energy_with_no_guest_eV": {"r²SCAN": 2.57, "PBEsol": 2.69, "RPBE": 2.38}, "log10_of_the_hop's_rate_per_s": {"100 °C": {"r²SCAN": -3.7, "PBEsol": -3.9, "RPBE": -2.0, "spread": 1.9}, "400 °C": {"r²SCAN": 4.0, "PBEsol": 3.8, "RPBE": 4.9, "spread": 1.1}}, "in_r²SCAN": {"with_no_vacancy": {"distance_from_the_site_Å": 0.0, "neighbours": {"Si": {"count": 7, "shortest_Å": 2.64, "mean_Å": 2.82}, "Ti": {"count": 7, "shortest_Å": 2.82, "mean_Å": 3.01}}, "charge_e": 0.52, "volume_Å³": 16.5, "moment_μB": 0.0}, "at_the_start": {"neighbours": {"Si": {"count": 7, "shortest_Å": 2.65, "mean_Å": 2.83}, "Ti": {"count": 6, "shortest_Å": 2.82, "mean_Å": 3.01}}, "charge_e": 0.61, "volume_Å³": 16.8, "moment_μB": 0.0, "atoms_near": "Si -0.99 1.46 1.97; Si 2.17 1.50 -0.82; Si 1.96 -1.51 1.27; Si 0.44 -2.74 -0.35; Si -1.68 -2.01 1.02; Ti -1.40 -1.65 -1.82; Ti 1.67 1.32 1.85; Ti 0.03 1.76 -2.32; Si -1.57 2.43 -0.36; Ti -0.16 -0.89 2.88; Ti -2.91 0.33 0.74; Si -2.40 0.67 -1.79; Si 0.46 -0.50 -3.27; Ti 0.70 3.41 0.27"}, "at_the_top": {"neighbours": {"Si": {"count": 5, "shortest_Å": 2.52, "mean_Å": 2.7}, "Ti": {"count": 5, "shortest_Å": 2.92, "mean_Å": 3.18}}, "charge_e": 0.69, "volume_Å³": 18.6, "moment_μB": 0.0, "atoms_near": "Si 1.30 2.15 -0.21; Si 0.91 -1.27 2.08; Si -0.81 -2.46 0.39; Si -0.64 -0.11 -2.61; Ti -2.44 -1.17 -1.10; Ti -1.06 2.19 -1.64; Si 1.65 -2.57 -0.02; Ti 0.75 1.69 2.43; Ti 0.49 -2.35 -2.28; Si -1.81 1.89 2.42"}, "moving_most_across_the_top": "the guest", "at_the_end": {"neighbours": {"Si": {"count": 7, "shortest_Å": 2.56, "mean_Å": 2.77}, "Ti": {"count": 7, "shortest_Å": 2.84, "mean_Å": 3.2}}, "charge_e": 0.83, "volume_Å³": 16.4, "moment_μB": 0.0}, "jump_Å": 3.02, "neighbours_left_behind": 8, "other_atoms_that_moved_over_1_Å": [], "band": [[0.0, 0.0], [0.2, 0.12], [0.7, 0.79], [1.4, 1.23], [2.1, 0.56], [2.6, -0.06], [2.9, -0.4], [3.0, -0.55]], "moved_with_spin": false, "rise_in_the_cell's_pressure_from_start_to_top_GPa": 0.21, "estimated_change_at_a_relaxed_volume_eV": {"barrier": 0.0}}}, {"hop": 2, "cell": 1, "between_sites_of": "Ti", "barrier_eV": {"r²SCAN": 0.75, "PBEsol": 0.53, "RPBE": 0.65}, "end_over_start_eV": {"r²SCAN": -0.05, "PBEsol": 0.07, "RPBE": 0.0}, "substitution_energy_eV": {"r²SCAN": 0.4, "PBEsol": 0.41, "RPBE": 0.35}, "binding_to_the_vacancy_eV": {"r²SCAN": 0.0, "PBEsol": -0.01, "RPBE": -0.01}, "activation_over_the_host's_own_atom_eV": {"r²SCAN": 0.06, "PBEsol": 0.05, "RPBE": 0.07}, "barrier_of_the_host's_own_atom_eV": {"r²SCAN": 0.69, "PBEsol": 0.48, "RPBE": 0.59}, "vacancy's_formation_energy_with_no_guest_eV": {"r²SCAN": 2.22, "PBEsol": 2.21, "RPBE": 2.04}, "log10_of_the_hop's_rate_per_s": {"100 °C": {"r²SCAN": 2.8, "PBEsol": 5.8, "RPBE": 4.1, "spread": 3.0}, "400 °C": {"r²SCAN": 7.5, "PBEsol": 9.2, "RPBE": 8.3, "spread": 1.7}}, "in_r²SCAN": {"with_no_vacancy": {"distance_from_the_site_Å": 0.0, "neighbours": {"Si": {"count": 8, "shortest_Å": 2.53, "mean_Å": 2.69}, "Ti": {"count": 7, "shortest_Å": 2.92, "mean_Å": 3.25}}, "charge_e": 0.8, "volume_Å³": 14.8, "moment_μB": 0.0}, "at_the_start": {"neighbours": {"Si": {"count": 8, "shortest_Å": 2.49, "mean_Å": 2.68}, "Ti": {"count": 7, "shortest_Å": 3.0, "mean_Å": 3.33}}, "charge_e": 0.83, "volume_Å³": 14.9, "moment_μB": 0.0, "atoms_near": "Si -1.00 -2.17 0.71; Si -1.01 1.09 2.06; Si 1.55 -0.23 -2.05; Si -2.39 1.02 0.11; Si -0.76 -0.65 -2.41; Si 2.04 1.86 -0.13; Si 1.44 -2.14 1.31; Si 0.23 2.17 -1.94; Ti -0.62 2.92 0.29; Ti 1.22 -2.65 -1.17; Ti -0.05 -0.99 3.09; Ti -2.93 -1.14 -1.10; Ti 1.36 1.85 2.45"}, "at_the_top": {"neighbours": {"Si": {"count": 9, "shortest_Å": 2.49, "mean_Å": 2.83}, "Ti": {"count": 5, "shortest_Å": 2.99, "mean_Å": 3.25}}, "charge_e": 0.81, "volume_Å³": 15.8, "moment_μB": 0.0, "atoms_near": "Si -0.34 -2.25 1.02; Si 0.33 2.45 -0.42; Si -0.56 0.06 -2.53; Si 0.76 -0.20 2.57; Si 2.37 0.75 -1.23; Ti -0.74 -2.45 -1.55; Si 2.84 -0.86 0.79; Ti -0.39 2.18 2.15; Si 1.71 -2.47 -0.74; Si -2.73 -1.53 0.16; Si -2.56 1.15 1.39; Ti 2.42 1.71 1.33; Ti -1.73 -0.80 2.74; Ti 1.56 -1.19 -3.01"}, "moving_most_across_the_top": "the guest", "at_the_end": {"neighbours": {"Si": {"count": 7, "shortest_Å": 2.54, "mean_Å": 2.68}, "Ti": {"count": 7, "shortest_Å": 2.83, "mean_Å": 3.28}}, "charge_e": 0.74, "volume_Å³": 15.8, "moment_μB": 0.0}, "jump_Å": 3.01, "neighbours_left_behind": 10, "other_atoms_that_moved_over_1_Å": [], "band": [[0.0, 0.0], [0.4, 0.25], [1.0, 0.39], [1.4, 0.22], [1.4, 0.42], [1.5, 0.5], [1.9], [2.4, 0.41], [2.6, 0.25], [2.9, -0.02], [3.0, -0.09]], "moved_with_spin": false, "rise_in_the_cell's_pressure_from_start_to_top_GPa": -0.45, "estimated_change_at_a_relaxed_volume_eV": {"barrier": -0.03}}}, {"hop": 3, "cell": 2, "between_sites_of": "Ti", "barrier_eV": {"r²SCAN": 1.46, "PBEsol": 1.39, "RPBE": 1.32}, "end_over_start_eV": {"r²SCAN": 0.22, "PBEsol": 0.24, "RPBE": 0.23}, "substitution_energy_eV": {"r²SCAN": 0.29, "PBEsol": 0.31, "RPBE": 0.28}, "binding_to_the_vacancy_eV": {"r²SCAN": 0.09, "PBEsol": 0.09, "RPBE": 0.08}, "activation_over_the_host's_own_atom_eV": {"r²SCAN": 0.28, "PBEsol": 0.25, "RPBE": 0.25}, "barrier_of_the_host's_own_atom_eV": {"r²SCAN": 1.09, "PBEsol": 1.05, "RPBE": 1.0}, "vacancy's_formation_energy_with_no_guest_eV": {"r²SCAN": 1.97, "PBEsol": 2.03, "RPBE": 1.84}, "log10_of_the_hop's_rate_per_s": {"100 °C": {"r²SCAN": -6.8, "PBEsol": -5.8, "RPBE": -5.0, "spread": 1.8}, "400 °C": {"r²SCAN": 2.2, "PBEsol": 2.8, "RPBE": 3.2, "spread": 1.0}}, "in_r²SCAN": {"with_no_vacancy": {"distance_from_the_site_Å": 0.0, "neighbours": {"Si": {"count": 6, "shortest_Å": 2.54, "mean_Å": 2.75}, "Ti": {"count": 8, "shortest_Å": 2.82, "mean_Å": 3.05}}, "charge_e": 0.56, "volume_Å³": 16.6, "moment_μB": 0.0}, "at_the_start": {"neighbours": {"Si": {"count": 6, "shortest_Å": 2.55, "mean_Å": 2.71}, "Ti": {"count": 7, "shortest_Å": 2.87, "mean_Å": 3.11}}, "charge_e": 0.73, "volume_Å³": 16.5, "moment_μB": 0.0, "atoms_near": "Si 2.14 0.13 -1.38; Si -1.26 -1.51 -1.79; Si -2.03 1.72 0.39; Si -1.16 1.70 -1.79; Si 2.34 1.28 0.70; Ti -2.79 -0.68 0.06; Si -1.34 -0.96 2.36; Ti 1.01 0.17 2.69; Ti 0.25 2.83 1.13; Ti 0.22 0.17 -3.14; Ti 1.25 -2.14 -1.99; Ti 2.84 -1.33 0.70; Ti 1.27 2.65 -1.68; Si -1.12 1.63 2.93"}, "at_the_top": {"neighbours": {"Si": {"count": 6, "shortest_Å": 2.56, "mean_Å": 2.75}, "Ti": {"count": 6, "shortest_Å": 2.83, "mean_Å": 3.16}}, "charge_e": 0.66, "volume_Å³": 17.5, "moment_μB": 0.0, "atoms_near": "Si 1.59 -2.01 0.05; Si -1.16 0.10 -2.32; Si -1.36 0.68 2.15; Si -0.89 -2.68 0.15; Ti -2.63 0.94 -0.43; Si 1.60 -0.75 2.23; Ti 1.40 -0.63 -2.40; Ti 1.10 1.70 2.24; Si 1.97 1.65 -1.62; Ti 3.02 0.21 0.32; Ti -0.89 -2.61 -2.29"}, "moving_most_across_the_top": "the guest", "at_the_end": {"neighbours": {"Si": {"count": 7, "shortest_Å": 2.54, "mean_Å": 2.68}, "Ti": {"count": 6, "shortest_Å": 2.84, "mean_Å": 3.35}}, "charge_e": 0.77, "volume_Å³": 16.4, "moment_μB": 0.0}, "jump_Å": 2.87, "neighbours_left_behind": 9, "other_atoms_that_moved_over_1_Å": [], "band": [[0.0, 0.0], [0.8, 0.91], [1.6, 1.45], [2.2, 1.04], [2.8, 0.48], [2.9, 0.37], [2.9, 0.11]], "moved_with_spin": false, "rise_in_the_cell's_pressure_from_start_to_top_GPa": 0.15, "estimated_change_at_a_relaxed_volume_eV": {"barrier": 0.01}}}, {"hop": 4, "cell": 3, "between_sites_of": "Ti", "barrier_eV": {"r²SCAN": 1.27, "PBEsol": 1.39, "RPBE": 1.22}, "end_over_start_eV": {"r²SCAN": 0.05, "PBEsol": 0.13, "RPBE": 0.03}, "substitution_energy_eV": {"r²SCAN": 0.31, "PBEsol": 0.3, "RPBE": 0.3}, "binding_to_the_vacancy_eV": {"r²SCAN": 0.07, "PBEsol": 0.04, "RPBE": 0.05}, "activation_over_the_host's_own_atom_eV": {"r²SCAN": 0.11, "PBEsol": 0.17, "RPBE": 0.14}, "barrier_of_the_host's_own_atom_eV": {"r²SCAN": 1.08, "PBEsol": 1.18, "RPBE": 1.02}, "vacancy's_formation_energy_with_no_guest_eV": {"r²SCAN": 2.47, "PBEsol": 2.56, "RPBE": 2.29}, "log10_of_the_hop's_rate_per_s": {"100 °C": {"r²SCAN": -4.2, "PBEsol": -5.8, "RPBE": -3.6, "spread": 2.2}, "400 °C": {"r²SCAN": 3.7, "PBEsol": 2.8, "RPBE": 4.0, "spread": 1.2}}, "in_r²SCAN": {"with_no_vacancy": {"distance_from_the_site_Å": 0.0, "neighbours": {"Si": {"count": 8, "shortest_Å": 2.67, "mean_Å": 2.82}, "Ti": {"count": 7, "shortest_Å": 2.91, "mean_Å": 3.33}}, "charge_e": 0.8, "volume_Å³": 16.6, "moment_μB": 0.0}, "at_the_start": {"neighbours": {"Si": {"count": 8, "shortest_Å": 2.65, "mean_Å": 2.78}, "Ti": {"count": 6, "shortest_Å": 3.09, "mean_Å": 3.38}}, "charge_e": 0.88, "volume_Å³": 16.5, "moment_μB": 0.0, "atoms_near": "Si 0.51 2.43 -0.92; Si -1.74 -0.56 -1.92; Si 1.94 1.67 0.87; Si -1.34 -2.36 -0.51; Si 1.89 -1.35 -1.52; Si 0.30 0.15 -2.82; Si 0.21 -1.13 2.60; Si -2.69 1.30 0.06; Ti -1.85 0.49 2.42; Ti 0.96 -2.94 0.50; Ti 3.19 -0.47 0.61; Ti 2.65 1.15 -1.94"}, "at_the_top": {"neighbours": {"Si": {"count": 6, "shortest_Å": 2.57, "mean_Å": 2.76}, "Ti": {"count": 6, "shortest_Å": 2.99, "mean_Å": 3.31}}, "charge_e": 0.81, "volume_Å³": 18.0, "moment_μB": 0.0, "atoms_near": "Si 2.35 -0.48 0.94; Si -2.46 -0.86 -0.07; Si 1.45 0.81 -2.10; Si -2.15 1.72 -0.22; Si -0.16 2.67 0.72; Ti -1.44 0.30 -2.60; Ti 2.22 2.02 0.11; Si 0.51 -1.66 -2.66; Ti -0.26 2.69 -1.82; Ti -1.65 -1.61 2.43; Si -1.05 0.79 3.09; Si -1.41 -2.59 -1.76; Ti 1.04 -0.67 3.35"}, "moving_most_across_the_top": "the guest", "at_the_end": {"neighbours": {"Si": {"count": 6, "shortest_Å": 2.56, "mean_Å": 2.6}, "Ti": {"count": 7, "shortest_Å": 3.05, "mean_Å": 3.23}}, "charge_e": 0.84, "volume_Å³": 16.4, "moment_μB": 0.0}, "jump_Å": 2.86, "neighbours_left_behind": 9, "other_atoms_that_moved_over_1_Å": [], "band": [[0.0, 0.0], [0.2, 0.35], [0.5, 0.93], [1.1, 1.07], [1.5, 0.9], [1.6, 0.92], [1.7, 1.14], [2.1, 1.22], [2.6, 0.7], [2.8, 0.13], [2.9, 0.03]], "moved_with_spin": false, "rise_in_the_cell's_pressure_from_start_to_top_GPa": 0.59, "estimated_change_at_a_relaxed_volume_eV": {"barrier": 0.0}}}], "run_times": ["r²SCAN relaxations and elastic bands in our DFT code, for a hop into a vacancy, 4 runs (107 atoms): 23 to 32 s each on one H200.", "searches for lower electronic states, and single points in r²SCAN, PBEsol and RPBE, in our DFT code, 6 runs (107 to 108 atoms): 31 to 106 s each on one H200.", "a search for paths on the learned potential PET-MAD-S 1.6, 4 runs (107 atoms): 856 to 922 s each on 4 vCPUs (AMD EPYC).", "r²SCAN relaxations and elastic bands in our DFT code, for a hop into a vacancy, 4 runs (107 atoms): 21 to 28 s each on one H100.", "searches for lower electronic states, and single points in r²SCAN, PBEsol and RPBE, in our DFT code, 9 runs (107 to 108 atoms): 32 to 108 s each on one H100.", "r²SCAN relaxations in our DFT code, of a guest on the host's site, 4 runs (108 atoms): 121 to 170 s each on 8 vCPUs (AMD EPYC).", "r²SCAN relaxation of an element's crystal in our DFT code, 2 runs (1 to 2 atoms): 9 to 12 s each on 8 vCPUs (AMD EPYC).", "PBEsol relaxation of an element's crystal in our DFT code, 2 runs (1 to 2 atoms): 7 to 8 s each on 8 vCPUs (AMD EPYC).", "RPBE relaxation of an element's crystal in our DFT code, 2 runs (1 to 2 atoms): 6 to 8 s each on 8 vCPUs (AMD EPYC)."]}